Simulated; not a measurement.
{"series": "Core levels of the products of the adsorption of H2S on hydroxylated crystalline oxides", "what_changes": "the oxide", "about": "These values are gathered from the members' own records, and the series may have further members that aren't given here. A pair of members is compared in the methods that have both. The methods disagree on it if two put it in opposite orders, each by more than any stated margin, and it's otherwise too close to tell if one is within that margin. Signs are counted likewise. A percentage is null where the mean size is within the margin. Agreement between methods doesn't show that they're right.", "quantities": [{"quantity": "S 2p3/2 binding energy from the clean face's vacuum level, in eV", "methods_and_checks": ["Plane-wave PAW DFT in VASP 6.6.1, as the difference of total energies with and without a core hole, corrected on a surface for the hole's periodic images. Each functional takes the same structure, which r²SCAN+rVV10 in our DFT code relaxed, mostly from a learned potential's proposal. Each element's binding energies are tied to one measured line, so the functionals' agreement on their size shows little, and it's their changes between members that test them. The runs have a frozen core, and on our test molecules r²SCAN's 2p shifts of Al, Si, P and S were on average 6 to 7% larger than all-electron PySCF's, by up to 0.6 eV, and some metals' were off by as large a share or more. A small shift whose initial- and final-state parts nearly cancel can be off by a larger one. A member with unlike atoms of an element gives the sort that its note names. Unless the quantity names an element, that atom can be of another element from one member to the next, as the one that binds comes first. Outside metals each face has its own zero, its vacuum level, so a change of binding energy between faces includes that of their potentials, and spectra wouldn't show it as it stands. Members can differ in their site and coverage, and their own records have the known errors."], "members": [{"member": "hydroxylated wurtzite ZnO(0001), with 5.6 bridging OH per nm²", "note": "2p3/2 of S in SH, bonded to H, and to Zn of the surface; its own record has a doubt; its sort is unchecked against measurements", "r²SCAN": 165.3, "HSE06": 165.3, "PBEsol": 165.37}, {"member": "hydroxylated monoclinic ZrO₂(-111), with 4.5 bridging OH per nm²", "note": "2p3/2 of S in SH, bonded to H, and to 2 Zr of the surface; its sort is unchecked against measurements", "r²SCAN": 166.47, "HSE06": 166.51, "PBEsol": 166.56}, {"member": "hydroxylated hexagonal La₂O₃(0001), with 10.0 OH per nm²", "note": "2p3/2 of S in SH, bonded to H, and to La of the surface; its own record has a doubt; its sort is unchecked against measurements. Its energy was slow to settle, as La₂O₃'s is without a hole too.", "r²SCAN": 164.79, "HSE06": 164.75, "PBEsol": 164.97}], "agreement": {"margin": 0.1, "all methods": {"on_each_member's_sign": {"agree": 3, "disagree": 0}, "on_each_pair's_order": {"agree": 3, "disagree": 0}}, "HSE06 against r²SCAN": {"on_each_member's_sign": {"agree": 3, "disagree": 0}, "on_each_pair's_order": {"agree": 3, "disagree": 0}, "mean_difference": 0.0, "mean_absolute_difference_as_percent_of_the_mean_size": 0.0, "mean_absolute_difference_in_changes_between_members_as_percent_of_their_mean_size": 4.8}, "PBEsol against r²SCAN": {"on_each_member's_sign": {"agree": 3, "disagree": 0}, "on_each_pair's_order": {"agree": 3, "disagree": 0}, "mean_difference": 0.113, "mean_absolute_difference_as_percent_of_the_mean_size": 0.1, "mean_absolute_difference_in_changes_between_members_as_percent_of_their_mean_size": 6.5}}}, {"quantity": "shift from free H2S's S bonded to 2 H, in eV", "methods_and_checks": ["Plane-wave PAW DFT in VASP 6.6.1, as the difference of total energies with and without a core hole, corrected on a surface for the hole's periodic images. Each functional takes the same structure, which r²SCAN+rVV10 in our DFT code relaxed, mostly from a learned potential's proposal. Each element's binding energies are tied to one measured line, so the functionals' agreement on their size shows little, and it's their changes between members that test them. The runs have a frozen core, and on our test molecules r²SCAN's 2p shifts of Al, Si, P and S were on average 6 to 7% larger than all-electron PySCF's, by up to 0.6 eV, and some metals' were off by as large a share or more. A small shift whose initial- and final-state parts nearly cancel can be off by a larger one. A member with unlike atoms of an element gives the sort that its note names. Unless the quantity names an element, that atom can be of another element from one member to the next, as the one that binds comes first. Outside metals each face has its own zero, its vacuum level, so a change of binding energy between faces includes that of their potentials, and spectra wouldn't show it as it stands. Members can differ in their site and coverage, and their own records have the known errors."], "members": [{"member": "hydroxylated wurtzite ZnO(0001), with 5.6 bridging OH per nm²", "note": "2p3/2 of S in SH, bonded to H, and to Zn of the surface; counted from free H2S's S bonded to 2 H; its own record has a doubt; its sort is unchecked against measurements", "r²SCAN": -4.9, "HSE06": -4.9, "PBEsol": -4.83}, {"member": "hydroxylated monoclinic ZrO₂(-111), with 4.5 bridging OH per nm²", "note": "2p3/2 of S in SH, bonded to H, and to 2 Zr of the surface; counted from free H2S's S bonded to 2 H; its sort is unchecked against measurements", "r²SCAN": -3.73, "HSE06": -3.69, "PBEsol": -3.64}, {"member": "hydroxylated hexagonal La₂O₃(0001), with 10.0 OH per nm²", "note": "2p3/2 of S in SH, bonded to H, and to La of the surface; counted from free H2S's S bonded to 2 H; its own record has a doubt; its sort is unchecked against measurements. Its energy was slow to settle, as La₂O₃'s is without a hole too.", "r²SCAN": -5.41, "HSE06": -5.45, "PBEsol": -5.23}], "agreement": {"margin": 0.1, "all methods": {"on_each_member's_sign": {"agree": 3, "disagree": 0}, "on_each_pair's_order": {"agree": 3, "disagree": 0}}, "HSE06 against r²SCAN": {"on_each_member's_sign": {"agree": 3, "disagree": 0}, "on_each_pair's_order": {"agree": 3, "disagree": 0}, "mean_difference": 0.0, "mean_absolute_difference_as_percent_of_the_mean_size": 0.6, "mean_absolute_difference_in_changes_between_members_as_percent_of_their_mean_size": 4.8}, "PBEsol against r²SCAN": {"on_each_member's_sign": {"agree": 3, "disagree": 0}, "on_each_pair's_order": {"agree": 3, "disagree": 0}, "mean_difference": 0.113, "mean_absolute_difference_as_percent_of_the_mean_size": 2.4, "mean_absolute_difference_in_changes_between_members_as_percent_of_their_mean_size": 6.5}}}, {"quantity": "shift from the substrate's own line, of a surface atom that the species has changed, in eV", "methods_and_checks": ["Plane-wave PAW DFT in VASP 6.6.1, as the difference of total energies with and without a core hole, corrected on a surface for the hole's periodic images. Each functional takes the same structure, which r²SCAN+rVV10 in our DFT code relaxed, mostly from a learned potential's proposal. Each element's binding energies are tied to one measured line, so the functionals' agreement on their size shows little, and it's their changes between members that test them. The runs have a frozen core, and on our test molecules r²SCAN's 2p shifts of Al, Si, P and S were on average 6 to 7% larger than all-electron PySCF's, by up to 0.6 eV, and some metals' were off by as large a share or more. A small shift whose initial- and final-state parts nearly cancel can be off by a larger one. A member with unlike atoms of an element gives the sort that its note names. Unless the quantity names an element, that atom can be of another element from one member to the next, as the one that binds comes first. Outside metals each face has its own zero, its vacuum level, so a change of binding energy between faces includes that of their potentials, and spectra wouldn't show it as it stands. Members can differ in their site and coverage, and their own records have the known errors."], "members": [{"member": "hydroxylated wurtzite ZnO(0001), with 5.6 bridging OH per nm²", "note": "2p3/2 of surface Zn bonded to 3 O, and to S of the species; its own record has a doubt; its sort is unchecked against measurements. Its polar slab has a field that, by a PBEsol test of one ending, lowers the top's lines against the substrate's own by roughly 0.2 eV, which can be most of a shift.", "r²SCAN": 0.39, "HSE06": 0.45, "PBEsol": 0.35}, {"member": "hydroxylated monoclinic ZrO₂(-111), with 4.5 bridging OH per nm²", "note": "3d5/2 of surface Zr bonded to 6 O, and to S of the species; its sort is unchecked against measurements", "r²SCAN": -0.02, "HSE06": -0.02, "PBEsol": -0.01}, {"member": "hydroxylated hexagonal La₂O₃(0001), with 10.0 OH per nm²", "note": "1s of surface O bonded to H and 2 La; its own record has a doubt; its sort is unchecked against measurements. Its energy was slow to settle, as La₂O₃'s is without a hole too.", "r²SCAN": 1.51, "HSE06": 1.51, "PBEsol": 1.33}], "agreement": {"margin": 0.1, "all methods": {"on_each_member's_sign": {"agree": 2, "disagree": 0, "too_close_to_tell": 1}, "on_each_pair's_order": {"agree": 3, "disagree": 0}}, "HSE06 against r²SCAN": {"on_each_member's_sign": {"agree": 2, "disagree": 0, "too_close_to_tell": 1}, "on_each_pair's_order": {"agree": 3, "disagree": 0}, "mean_difference": 0.02, "mean_absolute_difference_as_percent_of_the_mean_size": 3.1, "mean_absolute_difference_in_changes_between_members_as_percent_of_their_mean_size": 3.9}, "PBEsol against r²SCAN": {"on_each_member's_sign": {"agree": 2, "disagree": 0, "too_close_to_tell": 1}, "on_each_pair's_order": {"agree": 3, "disagree": 0}, "mean_difference": -0.07, "mean_absolute_difference_as_percent_of_the_mean_size": 12.0, "mean_absolute_difference_in_changes_between_members_as_percent_of_their_mean_size": 12.4}}}]}